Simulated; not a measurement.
{"formula": "BiSbSe3", "space_group": "Pnma", "property": "dielectric response", "method": {"name": "r²SCAN perturbation theory for the field, and r²SCAN+rVV10 finite displacements for the vibrations, at 0 K", "program": "dft", "known_error": "In our tests of r²SCAN on salts of Pb or Bi, without spin–orbit coupling, the static permittivity was typically 17% from the measured one and up to 68% (12 crystals), and the electronic permittivity was typically 26% too low where it was over 10 (6 crystals)."}, "notes": ["The indices and the reflectance, at normal incidence, hold well below the gap and above the vibrations, and the polarisability is by Clausius and Mossotti's relation. A single permittivity is a mean over directions, and the single index and the reflectance follow from the mean electronic permittivity. The principal indices are listed lowest first, and the birefringence is their spread.", "Tensors have x along a and y in the plane of a and b, and a Born tensor is that of the atom at its site's listed position, with a row for each direction of the field. An element's sites are numbered in the structure's order.", "The listed frequencies are harmonic, at Γ and transverse, with each degenerate set given once. Stability away from Γ wasn't calculated.", "The remaining notes are on the crystal's structure and ground state.", "The ground state's band edges weren't searched for again with spin–orbit coupling, so its gap with that may be too wide. The ground state's two gaps alone don't show whether spin–orbit coupling has inverted the bands.", "Without spin–orbit coupling, the gap in r²SCAN+rVV10 of a compound of Pb, Bi or Po can be far wider than the real one, as it is in PbTe and Bi₂Te₃.", "With spin–orbit coupling a gap in r²SCAN+rVV10 is usually too narrow, unless the bands are inverted, so it needn't be nearer the real one than the gap without."], "caution": "Some of these results are doubtful; see the notes after them.", "values": {"static_permittivity": 73.3, "electronic_permittivity": 15.1, "ionic_permittivity": 58.2, "refractive_index": 3.89, "principal_refractive_indices": [3.297, 4.12, 4.184], "birefringence": 0.888, "reflectance_below_the_gap": 0.349, "electronic_polarisability_Å3_per_formula_unit": 27.6, "static_permittivity_tensor": [[15.5, 0, 0], [0, 81.8, 0], [0, 0, 123]], "electronic_permittivity_tensor": [[10.9, 0, 0], [0, 17.0, 0], [0, 0, 17.5]], "born_charges_e": [{"site": "Bi", "mean": 5.41, "tensor": [[3.18, 0, 0.43], [0, 5.31, 0], [1.69, 0, 7.73]]}, {"site": "Sb", "mean": 4.44, "tensor": [[2.44, 0, 0.41], [0, 6.8, 0], [0.61, 0, 4.07]]}, {"site": "Se1", "mean": -3.31, "tensor": [[-1.79, 0, 0.83], [0, -3.83, 0], [0.87, 0, -4.3]]}, {"site": "Se2", "mean": -3.15, "tensor": [[-2.19, 0, -0.21], [0, -4.16, 0], [-1.41, 0, -3.1]]}, {"site": "Se3", "mean": -3.39, "tensor": [[-1.64, 0, -0.05], [0, -4.13, 0], [-0.15, 0, -4.4]]}], "infrared_active_frequencies_cm-1": [24, 42, 45, 48, 54, 58, 58, 78, 95, 98, 127, 132, 133, 140, 140, 144, 172, 177, 185, 187, 217, 217], "permittivity_that_each_adds": [0.35, 14.6, 0.7, 2.35, 0.05, 16.1, 0.01, 18.3, 2.86, 0.04, 0.55, 0.34, 0.32, 0.2, 0.41, 0.25, 0.4, 0.26, 0.0, 0.0, 0.03, 0.11], "other_optical_frequencies_cm-1": [17, 36, 39, 39, 41, 46, 47, 48, 56, 71, 75, 82, 83, 88, 91, 106, 109, 113, 113, 121, 125, 127, 129, 131, 138, 143, 144, 151, 160, 168, 172, 182, 189, 206, 209], "highest_polar_longitudinal_frequency_cm-1": 222}, "structure": {"cell": {"a": 11.902, "b": 4.065, "c": 11.578}, "sites": [["Bi", "4c", 0.0098, 0.25, 0.1671], ["Sb", "4c", 0.3517, 0.25, 0.9546], ["Se", "4c", 0.0543, 0.25, 0.6293], ["Se", "4c", 0.2105, 0.25, 0.3049], ["Se", "4c", 0.3728, 0.25, 0.5556]], "relaxed_in": "r²SCAN+rVV10", "starting_structure": "a calculated one from the Materials Project"}, "ground_state": {"method": "r²SCAN+rVV10", "program": "dft", "energy_above_hull_meV_per_atom": 5, "magnetic_order": "none"}, "notes_on_the_results": {"notes": ["Light that passes straight through the layers has indices of 4.120 and 4.184, which differ by 0.064. The least direct gap is only 1.15 eV in r²SCAN+rVV10, whose gaps are usually too narrow, and spin–orbit coupling is left out, so the electronic permittivity and the figures that follow from it may be far off.", "For a field straight across the layers the static permittivity is 15.5. Of the 58.2 that the ions add to the mean permittivity, 18.3 comes from the vibration at 78 cm⁻¹ (kinetic energy 63% Se, 21% Sb and 16% Bi), 16.1 from that at 58 cm⁻¹ (52% Bi and 45% Se) and 14.6 from that at 42 cm⁻¹ (60% Bi, 30% Se and 10% Sb). The lowest vibration that adds 0.1 or more is at 24 cm⁻¹ (59% Bi, 23% Sb and 19% Se), and adds 0.35. The polar vibrations' mean frequency, weighted by what each adds and taken over inverse squares, is 56 cm⁻¹.", "The lowest optical vibration's kinetic energy is 38% Se, 34% Bi and 28% Sb, and the highest one's 58% Se and 41% Sb.", "The lowest frequency is too near zero to tell whether the crystal would distort, since for such a vibration a real one under 20 cm⁻¹ can't be told from an imaginary one.", "Spin–orbit coupling may invert the bands, and these values, which leave it out, could then be far off.", "The structure's symmetry forbids piezoelectricity."]}, "run_times": {"this_property": ["r²SCAN+rVV10 finite-difference Γ-point phonons with their ground state (20 atoms, 40 k-points): 4.1 min on 16 vCPUs (AMD EPYC).", "r²SCAN DFPT permittivity and Born charges with their ground state (20 atoms, 40 k-points, further k-points of its own for the field's response): 8 s on one H100 GPU.", "Together these used 66 vCPU-minutes and 8 s of an H100."]}}